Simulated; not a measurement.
{"formula": "TlTiO(PO4)", "space_group": "Pna2_1", "property": "relaxed structure and ground state", "method": {"name": "r²SCAN0", "program": "dft", "in_general": "The crystal is relaxed with density functional theory in a plane-wave PAW code, using r²SCAN0, a hybrid of r²SCAN with a quarter of exact exchange, with spin. DFT starts from a learned potential's guess (PET-MAD or PET-OMat) where that lies near the starting structure, and from the starting structure too where the guess goes far. A few collinear magnetic orders are tried wherever a moment survives, and the relaxation keeps the starting symmetry unless such an order lowers it. All this is at 0 K, for perfectly ordered crystals, without zero-point energy, spin–orbit coupling, a Hubbard U or long-range dispersion forces. Here r²SCAN relaxes each crystal first and searches its magnetic orders. r²SCAN0 then relaxes it again on a coarser k-mesh, and its energy is corrected to the usual mesh by the change that r²SCAN shows between the two. In HSE06, where we tested it, that leaves an error of about 2 meV per atom in an insulator, and up to 20 in a metal. Where both functionals give a crystal no moments and a gap of over 0.15 eV, and r²SCAN shows that the coarser mesh displaces its structure, that is corrected in the same way.", "caveats": ["Spin–orbit coupling, which is left out, may narrow this gap. In our tests on 202 insulators with thallium, pooled over methods from PBE and r²SCAN to hybrids and G₀W₀, it took 0.15 eV off the gap in the median, and up to 1.0."]}, "structure": {"cell": {"a": 12.89, "b": 6.473, "c": 10.486}, "sites": [["Tl", "4a", 0.1022, 0.1933, 0], ["Tl", "4a", 0.1161, 0.7895, 0.2441], ["Ti", "4a", 0.1301, 0.5, 0.5724], ["Ti", "4a", 0.2455, 0.7648, 0.8231], ["P", "4a", 0.0013, 0.3368, 0.3167], ["P", "4a", 0.1814, 0.0046, 0.5649], ["O", "4a", 0.013, 0.5402, 0.6926], ["O", "4a", 0.0143, 0.4838, 0.4285], ["O", "4a", 0.094, 0.8013, 0.8373], ["O", "4a", 0.0996, 0.2065, 0.2997], ["O", "4a", 0.115, 0.1946, 0.5916], ["O", "4a", 0.1162, 0.8139, 0.5351], ["O", "4a", 0.2228, 0.462, 0.4359], ["O", "4a", 0.2221, 0.5501, 0.6903], ["O", "4a", 0.2489, 0.4615, 0.1803], ["O", "4a", 0.2465, 0.5458, 0.9509]], "relaxed_in": "r²SCAN0", "starting_structure": "a measured one from the Crystallography Open Database", "before_relaxation": {"space_group": "Pna2_1", "cell": {"a": 12.906, "b": 6.468, "c": 10.519}, "sites": [["Tl", "4a", 0.1027, 0.1958, 0], ["Tl", "4a", 0.1139, 0.79, 0.2428], ["Ti", "4a", 0.1283, 0.5003, 0.576], ["Ti", "4a", 0.2471, 0.7686, 0.825], ["P", "4a", 0.0012, 0.3343, 0.317], ["P", "4a", 0.1815, 0.0026, 0.5642], ["O", "4a", 0.0116, 0.539, 0.693], ["O", "4a", 0.0145, 0.482, 0.427], ["O", "4a", 0.0941, 0.805, 0.833], ["O", "4a", 0.0999, 0.204, 0.3], ["O", "4a", 0.1143, 0.19, 0.594], ["O", "4a", 0.115, 0.813, 0.534], ["O", "4a", 0.223, 0.465, 0.435], ["O", "4a", 0.2234, 0.545, 0.689], ["O", "4a", 0.2463, 0.459, 0.178], ["O", "4a", 0.2458, 0.545, 0.949]]}}, "values": {"volume_Å3_per_atom": 13.67, "density_g_per_cm3": 5.51, "band_gap_eV": 5.01, "least_direct_gap_eV": 5.01, "magnetic_order": "none"}, "measured": ["Measured at 293 K: a = 12.906 Å, b = 6.468 Å and c = 10.519 Å (European Journal of Solid State and Inorganic Chemistry 33, 607, 1996; COD 4030820). The relaxed volume is 0.4% smaller. In the measured cell, the relaxed fractional coordinates put every atom within 0.05 Å of its measured place."], "notes_on_the_results": {"notes": ["Relaxed TlTiO(PO₄): space group Pna2_1, 64 atoms in the primitive cell, 13.67 Å³ per atom, 5.51 g/cm³", "Neighbours: Tl1 has 9 O at 2.68 to 3.19 Å [1 more O at 3.73 Å]. Tl2 has 8 O at 2.74 to 3.25 Å [1 more O at 3.38 Å]. Ti1 and Ti2 have 6 O at 1.74 to 2.12 Å [TiO₆ octahedron, uneven bonds, angles 82 to 100°]. P1 and P2 have 4 O at 1.52 to 1.54 Å. O1, O6 and O10 have 1 P at 1.53 to 1.54 Å, 1 Ti at 1.95 to 2.08 Å (P–O–Ti 132 to 135°) and 2 Tl at 2.76 to 3.25 Å. O2, O4 and O9 have 1 P at 1.52 to 1.53 Å, 1 Ti at 1.97 to 2.12 Å (P–O–Ti 131 to 134°) and 2 Tl (1 at 2.68 to 2.81 and 1 at 3.06 to 3.19 Å). O3 has 1 P at 1.54 Å, 1 Ti at 1.97 Å (P–O–Ti 135°) and 1 Tl at 3.06 Å. O5 has 1 P at 1.52 Å and 1 Ti at 2.00 Å (P–O–Ti 137°). O7 has 2 Ti at 1.79 and 1.88 Å (138° apart) and 2 Tl at 2.79 and 3.23 Å. O8 has 2 Ti at 1.74 and 1.99 Å (137° apart) and 2 Tl at 2.74 and 3.16 Å. The shortest Tl–P distance is 3.37 Å, Ti–Ti 3.42 Å, Tl–Ti 3.65 Å and Tl–Tl 3.66 Å.", "Formation energy: −2.630 eV per atom, from hcp Tl (space group P6_3/mmc), ω-Ti (space group P6/mmm; r²SCAN0 puts this form 25 meV per atom lower than hcp Ti), black P (space group Cmce; measured enthalpies usually start from red P or else from white P, which lies higher) and O₂ molecules.", "Magnetism: no moments.", "r²SCAN had relaxed the crystal to 13.90 Å³ per atom.", "Band gap (r²SCAN0): 5.01 eV, direct, at Γ. The valence bands are as high at a point near k = (0, 0, 0.39), to within 0.01 eV. Spin–orbit coupling, which is left out, may narrow this gap. In our tests on 202 insulators with thallium, pooled over methods from PBE and r²SCAN to hybrids and G₀W₀, it took 0.15 eV off the gap in the median, and up to 1.0. On this structure r²SCAN's gap is 3.09 eV, and its least direct gap is 3.12 eV. Here k is in the reciprocal axes of the conventional cell."]}, "run_times": {"this_calculation": ["The learned potential PET-MAD, first guess at the structure, which DFT may not use (64 atoms): 16 s on 4 vCPUs (AMD EPYC).", "r²SCAN single point, 2 runs (64 atoms): 23 s (12 k-points, spin-polarised) and 27 s (54 k-points) on 16 vCPUs (AMD EPYC).", "r²SCAN single point (64 atoms, 4 k-points): 36 s on 4 vCPUs (AMD EPYC).", "r²SCAN relaxation, 2 runs (64 atoms): 49 s (12 k-points, 7 steps) and 61 s (54 k-points, 2 steps) on 16 vCPUs (Intel Xeon).", "r²SCAN0 relaxation (64 atoms, 4 k-points, 8 steps): 3.9 min on 16 vCPUs (AMD EPYC).", "r²SCAN single point with band energies, 3 runs (64 atoms, 12 k-points): from 29 s (bands at 25 k-points) to 49 s (bands at 40 k-points) on 16 vCPUs, summing to 1.9 min.", "r²SCAN0 single point with band energies (64 atoms, 8 k-points, bands at 2 k-points): 5.1 min on 32 vCPUs (AMD EPYC).", "Together these used 5.1 vCPU-hours."]}}